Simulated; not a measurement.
{"formula": "TlBF4", "space_group": "Pnma", "property": "relaxed structure and formation energy", "method": {"name": "r²SCAN", "program": "our DFT code", "known_error": "On oxides and halides in our tests, it missed measured formation enthalpies by 0.07 eV per atom and volumes by 1% on average. Its competing phases and elements may have used any of our builds. Put on one zero, their energies agreed within 0.13 meV per atom in nine of ten, but about one magnetic run in fifty ended in another state."}, "notes": ["A learned potential took the relaxation's first steps, and DFT finished it. No distortion of lower symmetry was looked for, except any that an order of spins or orbitals brings, so the crystal may be unstable against one.", "The values with spin–orbit coupling rest on a further run, with no atom moved. All the others leave it out. In our tests on six compounds, our DFT code and VASP differed by 0.01 eV per atom on average in the coupling's effect on the formation energy.", "The hull is built from a list of measured and predicted phases of these elements, in the same method. Most of those were relaxed by a learned potential and then loosely by DFT, which in a few left the potential's cell as it was.", "Without spin–orbit coupling, which lowers free atoms of Tl, Pb, Bi and Po, the cohesive energy is too high.", "A label such as F1 counts that element's sites, in the structure's order.", "The formation energy is relative to hcp Tl, α-rhombohedral B and F₂ molecules.", "Our list of phases has no other structure of this formula, so none was compared.", "Without spin–orbit coupling, the gap in r²SCAN of a halide of Tl or Pb is typically about 10% too narrow.", "With spin–orbit coupling a gap in r²SCAN is usually too narrow, so it needn't be nearer the real one than the gap without."], "values": {"formation_energy_eV_per_atom": -2.831, "energy_above_hull_meV_per_atom": 0, "cohesive_energy_eV_per_atom": 4.8, "band_gap_eV": 6.13, "gap_is_direct": false, "least_direct_gap_eV": 6.24, "density_g_per_cm3": 5.24, "volume_Å3_per_atom": 15.38, "magnetic_order": "none", "formation_energy_with_spin_orbit_eV_per_atom": -2.796, "band_gap_with_spin_orbit_eV": 5.81, "least_direct_gap_with_spin_orbit_eV": 5.92, "dimensions_of_bonding": 3, "is_polar": false, "nearest_neighbours_Å": {"B–F": 1.39, "Tl–F": 2.9}, "neighbours": {"Tl": "12 F at 2.90 to 3.41 Å [1 more F at 3.93 Å]", "B": "4 F (1 at 1.39, 1 at 1.40 and 2 at 1.41 Å)", "F1": "1 B at 1.40 Å and 3 Tl (1 at 2.90 and 2 at 3.13 Å)", "F2": "1 B at 1.39 Å and 3 Tl (1 at 2.98 and 2 at 3.41 Å)", "F3": "1 B at 1.41 Å and 3 Tl (2 at 2.91 and 1 at 3.02 Å)"}, "shortest_distances_of_other_pairs_Å": {"Tl–B": 3.61}, "lowest_mixture_of_other_formulas": [{"formula": "Tl3(BF4)F2", "space_group": "Cmc2_1", "share_of_atoms": 0.556, "formation_energy_eV_per_atom": -2.434, "structure_is_from": "Alexandria"}, {"formula": "BF3", "space_group": "P2_1/c", "share_of_atoms": 0.444, "formation_energy_eV_per_atom": -2.998, "structure_is_from": "the Materials Project"}], "energy_above_that_mixture_meV_per_atom": -147}, "measured": ["Measured at an unlisted temperature: a = 9.207 Å, b = 5.722 Å and c = 7.365 Å (Zeitschrift für Kristallographie, 1992; COD 8103456). The relaxed volume is 4.9% smaller. In the measured cell, the relaxed fractional coordinates put every atom within 0.11 Å of its measured place.", "Measured: volume 16.17 Å³/atom (diffraction).", "Measured: volume 16.96 Å³/atom (diffraction)."], "structure": {"cell": {"a": 9.136, "b": 5.56, "c": 7.265}, "sites": [["Tl", "4c", 0.1839, 0.25, 0.1653], ["B", "4c", 0.0655, 0.25, 0.6914], ["F", "4c", 0.1807, 0.25, 0.5641], ["F", "4c", 0.4305, 0.25, 0.8968], ["F", "8d", 0.0778, 0.0444, 0.8044]], "relaxed_in": "r²SCAN", "before_relaxation": {"source": "a measured one from the Crystallography Open Database", "space_group": "Pnma", "cell": {"a": 9.207, "b": 5.722, "c": 7.365}, "sites": [["Tl", "4c", 0.1868, 0.25, 0.1652], ["B", "4c", 0.063, 0.25, 0.693], ["F", "4c", 0.169, 0.25, 0.565], ["F", "4c", 0.426, 0.25, 0.889], ["F", "8d", 0.076, 0.054, 0.801]]}}, "notes_on_the_results": {"notes": ["Through its 12 F, Tl shares faces with 4 Tl, edges with 6 Tl and 5 B, and corners with 2 B. Through its 4 F, B shares edges with 5 Tl, and corners with 2 Tl.", "The relaxed crystal is itself among the listed phases, one from the Materials Project, and the Materials Project or the COD lists a sample in its space group.", "No moments survive from a start with parallel spins.", "The band gap is indirect, from Γ to the zone-boundary point k = (0, 0.5, 0.5). The least direct gap lies at the zone-boundary point k = (0, 0.5, 0.5). Here k is in the reciprocal axes of the conventional cell."]}, "run_times": {"relaxation_and_ground_state": ["Our DFT code, r²SCAN single point, 2 runs (24 atoms): 10 s (24 k-points) and 23 s (36 k-points, spin-polarised) on 4 vCPUs (AMD EPYC).", "Our DFT code, r²SCAN relaxation, 2 runs (24 atoms): 9 s (36 k-points, 7 steps) and 11 s (96 k-points, 2 steps) on 16 vCPUs (AMD EPYC).", "Our DFT code, r²SCAN single point with band energies (24 atoms, 24 k-points, bands at 56 k-points): 9 s on 16 vCPUs (AMD EPYC).", "Our DFT code, r²SCAN single point with band energies (24 atoms, 24 k-points, bands at 16 k-points): 17 s on 4 vCPUs (AMD EPYC).", "Our DFT code, r²SCAN+SOC single point with band energies, 2 runs (24 atoms, 24 k-points): 18 s (bands at 14 k-points) and 18 s (with a search for the band edges over many further k-points) on 16 vCPUs (AMD EPYC).", "Together these used 21 vCPU-minutes."]}}